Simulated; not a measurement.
{"formula": "Na3Li(SO4)2·6H2O", "space_group": "R3c", "property": "the elastic constants, and the bulk, shear and Young's moduli", "method": {"name": "small strains, starting from the crystal as relaxed in BLYP", "program": "our DFT code", "run_in": "BLYP", "as_run": ["Our DFT code strained the relaxed crystal, in BLYP."], "in_general": "The cell is strained slightly along each independent direction, its atoms are relaxed, and the elastic constants are read from the stresses, in the ground state's own method and magnetic order. The moduli are Hill's means for a dense polycrystal at 0 K. They say how a perfect crystal gives at first, and nothing of when it yields or breaks. Our DFT code, VASP or ABINIT gives the forces and stresses, and our own scripts fit the constants to them. Outside our DFT code they also relax the atoms, and they correct VASP's stress for its cutoff."}, "notes": ["Our DFT code strained the relaxed crystal, in BLYP."], "structure": {"cell": {"a": 8.627, "c": 30.92}, "sites": [["Na", "18b", 0.0263, 0.2667, 0], ["Li", "6a", 0, 0, 0.258], ["H", "18b", -0.0061, 0.3205, 0.8745], ["H", "18b", 0.0429, 0.4371, 0.4572], ["H", "18b", 0.1072, 0.3408, 0.4247], ["H", "18b", 0.1507, 0.4608, 0.2382], ["S", "6a", 0, 0, 0.1476], ["S", "6a", 0, 0, 0.4], ["O", "6a", 0, 0, 0.1954], ["O", "6a", 0, 0, 0.4485], ["O", "18b", 0.0666, 0.1877, 0.3832], ["O", "18b", 0.1202, 0.4326, 0.2073], ["O", "18b", 0.1495, 0.4317, 0.4481], ["O", "18b", 0.1909, 0.4866, 0.2972]], "relaxed_in": "BLYP", "starting_structure": "a calculated one from the Open Quantum Materials Database"}, "values": {"bulk_modulus_in_GPa": 27, "shear_modulus_in_GPa": 14, "Young's_modulus_in_GPa": 35}, "notes_on_the_results": {"notes": ["Elastic constants in GPa (atoms relaxed under strains of about 1%, x along a and y in the plane of a and b): C₁₁ = 47.2, C₁₂ = 19.3, C₁₃ = 15.2, C₃₃ = 48.7, C₄₄ = 12.3, C₁₄ = −1.0.", "A polycrystal, by Hill's mean: bulk modulus 26.9 GPa, shear modulus 13.8 GPa, Young's modulus 35.4 GPa, Poisson's ratio 0.28."]}, "run_times": {"this_calculation": ["Our DFT code, BLYP relaxation in a fixed cell for the elastic constants, 5 runs (64 atoms, 36 k-points): from 18 s (2 steps) to 78 s (6 steps) on 16 vCPUs, summing to 4.5 min."]}}